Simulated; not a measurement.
{"molecule": "MoMe(CO)", "what": "How carbonyl(methyl)molybdenum ionises, takes up an electron and breaks into ions, in the gas", "formula": "C2H3MoO", "ligands": {"Me": "methyl", "CO": "carbonyl"}, "about": "Each species is calculated as one molecule in vacuum, in its lowest form found. Molecules are chosen to fill series, and some have never been made.", "series": ["The ions of MMe(CO), in the gas", "The ions of Mo(CO)X, in the gas", "The ions of MoMe(CO)ₙ, in the gas", "Ions by the loss of Me from MMe(CO), in the gas", "Ions by the loss of X from Mo(CO)X, in the gas", "Ions by the loss of Me from MoMe(CO)ₙ, in the gas", "Ions by the loss of CO from MMe(CO), in the gas", "Ions by the loss of CO from Mo(CO)X, in the gas", "Ions by the loss of CO from MoMe(CO)ₙ, in the gas"], "method": {"program": "PySCF 2.15.1, with density fitting. Our own code converges most of its orbitals, by direct minimisation, moves the atoms, and does some of its sums in a faster order.", "structures": "Relaxed in ωB97X-D3(BJ) and def2-TZVP (def2-SVP on C and H past 12 atoms), with core potentials beyond Kr, and with diffuse s and p functions for an anion. Differences of its forces gave the harmonic vibrations. Hirshfeld's charges and spins rest on spherical, spin-restricted Hartree–Fock atoms in their ground configurations, with fractional fillings.", "search": "A neutral's shapes, conformers and spins were searched with the learned potential OrbMol-v2, and then with DFT. Each ion was relaxed in its likely spins, first in def2-SVP, from the neutral's structure, from forms that the potential proposed and, with up to 8 atoms, from stretched and bent ones. It's the lowest form that any start reached, even if its bonds changed. Other isomers weren't searched for, and may lie lower.", "energies": "Differences of single points on those structures, with all electrons and scalar relativity (X2C), in x2c-TZVPPall with diffuse s, p and d functions (on H, x2c-TZVPall with a diffuse s). Each electronic state is the lowest found in ωB97X-D3(BJ), and the other methods start from it. Open shells are unrestricted, and so is a singlet where that was found to lower it. The main method is ωB97M-V, whose VV10 term is added after convergence, and B2GP-PLYP is a double hybrid. Each species has the spin that is lowest in ωB97M-V, unless all three other functionals put another lower. PBE0, and r²SCAN more so, tend to spread a hole or an extra electron too widely, which makes such ions too stable. An anion counts only if it holds its electron, in ωB97M-V and at its own structure, since the energy of one that doesn't depends on the basis.", "CCSD(T)": "On BHandHLYP's determinant of the same state, in x2c-QZVPPall with diffuse s to f functions (on H, x2c-TZVPPall with diffuse s and p). The empty orbitals are cut to the natural ones with fillings over about 10⁻⁴, and MP2 adds the rest. The valence is correlated, with the outer core of groups 1 to 12 and the filled d shell of groups 13 and 14. It isn't extrapolated to a complete basis.", "shared_terms": "Every method's value includes the same spin–orbit shift, from two-component X2C with Boettger's screening, in a split-valence basis, with 30% exact and 70% non-collinear Slater exchange, whose spin part is scaled where a transition metal's spin would otherwise change. In tests that scaling itself lowered a state by up to 0.14 eV (2% of an ionisation energy), and which states had it isn't recorded. The shift can also miss much of a degenerate level's lowering, which matters most in small radicals of heavy metals. Adiabatic values and thresholds are for 0 K, with the same unscaled zero-point energies. Vertical ones have none. An affinity is positive where the anion lies below the neutral.", "neutrals_whose_search_was_refined_in_PBE0-D3(BJ)_in_dft": ["CH3", "CO"]}, "checks_against_measurements": ["On 24 measured vertical ionisation energies of transition metals' compounds (d⁰ and d¹⁰ halides and oxides, metallocenes and two carbonyls), ωB97M-V is off by a mean of 0.22 eV (2.3%), which passes the limit of 5% that was set beforehand, as do its trends. It had no case like this one, so this counts as unchecked.", "On 23 measured adiabatic ionisation energies of transition metals' compounds (small oxides, carbonyls, Cp compounds and three monofluorides), ωB97M-V is off by a mean of 0.22 eV (2.9%), which passes the limit of 5% that was set beforehand, as do its trends. It had no case like this one, so this counts as unchecked.", "On 36 measured adiabatic electron affinities of transition metals' compounds (mostly oxides and carbonyls, with only two halides), ωB97M-V is off by a mean of 0.20 eV (9.8%), which passes the limit of 12% that was set beforehand, as do its trends. It had no case like this one, so this counts as unchecked.", "On 14 measured vertical detachment energies (two thirds of them of metal halides' closed-shell anions), ωB97M-V is off by a mean of 0.13 eV (2.7%), but that is too few to judge. It gave no value for 1 more. Its mean signed error is -2.0%, and its largest is 0.22 eV. Its differences between related molecules are 17% off, and 5 of the 5 that are clearly not zero have the right sign. The other methods' mean errors are PBE0-D3(BJ) 11.1% on 14, r²SCAN-D4 15.0% on 14, B2GP-PLYP-D3(BJ) 5.4% on 14, CCSD(T) 1.2% on 14.", "On 16 measured thresholds of dissociative ionisation (of halomethanes, three hydrides and three carbonyls), ωB97M-V is off by a mean of 0.25 eV (2.1%), which passes the limit of 3% that was set beforehand, as do its trends. It had no case like this one, so this counts as unchecked.", "Vertical affinities and the other thresholds have no check of their own."], "check_of_the_search": "120 of these molecules, of up to 25 atoms, were drawn at random and calculated again from other starts, with twice the search. Of 63 main-group ones, 59 kept their ionisation energies and adiabatic affinity within 0.05 eV (about 0.5% of an ionisation energy), and in 1 a value changed by over 0.2 eV or only one search found the ion. Of 57 with a transition metal, 54 kept their ionisation energies and adiabatic affinity within 0.05 eV (about 0.5% of an ionisation energy), and in none a value changed by over 0.2 eV or only one search found the ion.", "check_in_a_second_code": "Psi4 1.11 repeated ωB97M-V's single points for 56 small molecules drawn at random, from its own first guess and with no search for the electronic state. Of 99 adiabatic ionisation energies and affinities, 88 agree within 0.02 eV (about 0.2% of an ionisation energy, or 1% of an affinity), and 9 differ by over 0.1 eV. In 8 of those Psi4's total energies are the higher, as they would be if it stopped in a higher state. The median difference is 0.3 meV. ", "doubts": ["Some of these results are doubtful; see the notes after them."], "ionisation": {"vertical_ionisation_energy": {"eV": {"ωB97M-V": 7.55, "PBE0-D3(BJ)": 7.72, "r²SCAN-D4": 7.85, "B2GP-PLYP-D3(BJ)": 7.64, "CCSD(T)": 7.76}, "agreement": "They agree on its sign, and span 0.30 eV (4% of ωB97M-V's).", "of_which_eV": {"spin–orbit": 0.0}}, "adiabatic_ionisation_energy": {"eV": {"ωB97M-V": 6.79, "PBE0-D3(BJ)": 6.89, "r²SCAN-D4": 6.95, "B2GP-PLYP-D3(BJ)": 6.8, "CCSD(T)": 6.9}, "agreement": "They agree on its sign, and span 0.16 eV (2% of ωB97M-V's).", "of_which_eV": {"zero-point": 0.03, "spin–orbit": 0.0}}, "the_ion's_relaxation_from_the_neutral's_structure_in_ωB97M-V_eV": -0.8, "the_orbital_that_is_emptied_in_ωB97M-V": {"percent_on": {"Mo 5s": 43, "Mo 4d": 32, "C 2p": 20}, "rms_radius_Å": 1.7, "without_that_electron_it_is_a": "quintet"}}, "attachment": {"vertical_electron_affinity": {"eV": {"ωB97M-V": 0.73, "PBE0-D3(BJ)": 0.66, "r²SCAN-D4": 0.69, "B2GP-PLYP-D3(BJ)": 0.57, "CCSD(T)": 0.72}, "agreement": "They agree on its sign, and span 0.16 eV (22% of ωB97M-V's).", "of_which_eV": {"spin–orbit": 0.0}}, "adiabatic_electron_affinity": {"eV": {"ωB97M-V": 0.8, "PBE0-D3(BJ)": 0.94, "r²SCAN-D4": 0.97, "B2GP-PLYP-D3(BJ)": 0.8, "CCSD(T)": 0.99}, "agreement": "They agree on its sign, and span 0.19 eV (24% of ωB97M-V's).", "of_which_eV": {"zero-point": 0.03, "spin–orbit": 0.0}}, "anion's_vertical_detachment_energy": {"eV": {"ωB97M-V": 1.12, "PBE0-D3(BJ)": 1.24, "r²SCAN-D4": 1.24, "B2GP-PLYP-D3(BJ)": 1.09, "CCSD(T)": 1.27}, "agreement": "They agree on its sign, and span 0.18 eV (16% of ωB97M-V's).", "of_which_eV": {"spin–orbit": 0.0}}, "the_ion's_relaxation_from_the_neutral's_structure_in_ωB97M-V_eV": -0.04, "the_extra_electron's_orbital_in_the_relaxed_anion_in_ωB97M-V": {"percent_on": {"Mo 4d": 44, "C 2p": 32, "O 2p": 20, "beyond the free atoms' filled and partly filled shells": 4}, "rms_radius_Å": 1.7, "without_that_electron_it_is_a": "sextet"}}, "breaking": {"a_threshold_is": "The least energy that an electron has to bring, for two parts at rest in their lowest forms. An ion can appear later than that, since no barrier or rate of breaking is calculated, and attachment happens only at the molecule's resonances, which aren't calculated either. A negative threshold means that the step gives out energy. To break a bond into neutrals or an ion pair, an electron usually has to excite the molecule first, which can take several eV more than the energy given. Only the breaks that are listed were calculated, and another, such as one within a ligand or the loss of H2 or HX, may need less.", "breaks": [{"parts": [{"species": "Mo(CO)", "name": "carbonylmolybdenum", "spins": {"Mo(CO)": "quintet", "Mo(CO)⁺": "sextet", "Mo(CO)⁻": "quartet"}, "in_ωB97M-V_eV": {"adiabatic ionisation energy": 6.13, "adiabatic electron affinity": 0.87}}, {"species": "CH3", "name": "methyl radical", "spins": {"CH3": "doublet", "CH3⁺": "singlet", "CH3⁻": "singlet"}, "in_ωB97M-V_eV": {"adiabatic ionisation energy": 9.74, "adiabatic electron affinity": 0.05}}], "thresholds": [{"bond dissociation energy at 0 K": "MoMe(CO) → Mo(CO) + CH3", "eV": {"ωB97M-V": 2.72, "PBE0-D3(BJ)": 2.54, "r²SCAN-D4": 2.41, "B2GP-PLYP-D3(BJ)": 2.65, "CCSD(T)": 2.65}, "agreement": "They agree on its sign, and span 0.31 eV (11% of ωB97M-V's).", "of_which_eV": {"zero-point": -0.1, "spin–orbit": 0.0}}, {"dissociative ionisation": "e⁻ + MoMe(CO) → Mo(CO)⁺ + CH3 + 2 e⁻", "eV": {"ωB97M-V": 8.84, "PBE0-D3(BJ)": 9.0, "r²SCAN-D4": 9.05, "B2GP-PLYP-D3(BJ)": 8.87, "CCSD(T)": 8.93}, "agreement": "They agree on its sign, and span 0.21 eV (2% of ωB97M-V's).", "of_which_eV": {"zero-point": -0.1, "spin–orbit": 0.0}, "dissociation_energy_of_MoMe(CO)⁺_into_these_in_ωB97M-V_eV": 2.05}, {"dissociative ionisation": "e⁻ + MoMe(CO) → Mo(CO) + CH3⁺ + 2 e⁻", "eV": {"ωB97M-V": 12.45, "PBE0-D3(BJ)": 12.53, "r²SCAN-D4": 12.56, "B2GP-PLYP-D3(BJ)": 12.43, "CCSD(T)": 12.46}, "agreement": "They agree on its sign, and span 0.13 eV (1% of ωB97M-V's).", "of_which_eV": {"zero-point": -0.06, "spin–orbit": 0.0}, "dissociation_energy_of_MoMe(CO)⁺_into_these_in_ωB97M-V_eV": 5.66}, {"dissociative attachment": "e⁻ + MoMe(CO) → Mo(CO)⁻ + CH3", "eV": {"ωB97M-V": 1.84, "PBE0-D3(BJ)": 1.8, "r²SCAN-D4": 1.65, "B2GP-PLYP-D3(BJ)": 1.88, "CCSD(T)": 1.62}, "agreement": "They agree on its sign, and span 0.26 eV (14% of ωB97M-V's).", "of_which_eV": {"zero-point": -0.11, "spin–orbit": 0.0}, "dissociation_energy_of_MoMe(CO)⁻_into_these_in_ωB97M-V_eV": 2.64}, {"dissociative attachment": "e⁻ + MoMe(CO) → Mo(CO) + CH3⁻", "eV": {"ωB97M-V": 2.66, "PBE0-D3(BJ)": 2.61, "r²SCAN-D4": 2.54, "B2GP-PLYP-D3(BJ)": 2.7, "CCSD(T)": 2.6}, "agreement": "They agree on its sign, and span 0.16 eV (6% of ωB97M-V's).", "of_which_eV": {"zero-point": -0.13, "spin–orbit": 0.0}, "dissociation_energy_of_MoMe(CO)⁻_into_these_in_ωB97M-V_eV": 3.47}, {"ion pair": "e⁻ + MoMe(CO) → Mo(CO)⁺ + CH3⁻ + e⁻", "eV": {"ωB97M-V": 8.79, "PBE0-D3(BJ)": 9.08, "r²SCAN-D4": 9.18, "B2GP-PLYP-D3(BJ)": 8.92, "CCSD(T)": 8.88}, "agreement": "They agree on its sign, and span 0.39 eV (4% of ωB97M-V's).", "of_which_eV": {"zero-point": -0.13, "spin–orbit": 0.0}}]}, {"parts": [{"species": "MoMe", "name": "methylmolybdenum", "spins": {"MoMe": "sextet", "MoMe⁺": "quintet", "MoMe⁻": "quintet"}, "in_ωB97M-V_eV": {"adiabatic ionisation energy": 7.16, "adiabatic electron affinity": 0.58}}, {"species": "CO", "name": "carbon monoxide", "spins": {"CO": "singlet", "CO⁺": "doublet"}, "in_ωB97M-V_eV": {"adiabatic ionisation energy": 14.21}, "notes": ["No form of CO⁻ was found that holds its electron and lies less than 1 eV above CO, in ωB97X-D3(BJ) and without zero-point energy."]}], "thresholds": [{"bond dissociation energy at 0 K": "MoMe(CO) → MoMe + CO", "eV": {"ωB97M-V": 0.92, "PBE0-D3(BJ)": 1.06, "r²SCAN-D4": 1.11, "B2GP-PLYP-D3(BJ)": 0.98, "CCSD(T)": 0.92}, "agreement": "They agree on its sign, and span 0.19 eV (21% of ωB97M-V's).", "of_which_eV": {"zero-point": -0.05, "spin–orbit": 0.0}}, {"dissociative ionisation": "e⁻ + MoMe(CO) → MoMe⁺ + CO + 2 e⁻", "eV": {"ωB97M-V": 8.08, "PBE0-D3(BJ)": 8.42, "r²SCAN-D4": 8.66, "B2GP-PLYP-D3(BJ)": 8.23, "CCSD(T)": 8.28}, "agreement": "They agree on its sign, and span 0.58 eV (7% of ωB97M-V's).", "of_which_eV": {"zero-point": -0.05, "spin–orbit": 0.0}, "dissociation_energy_of_MoMe(CO)⁺_into_these_in_ωB97M-V_eV": 1.28}, {"dissociative ionisation": "e⁻ + MoMe(CO) → MoMe + CO⁺ + 2 e⁻", "eV": {"ωB97M-V": 15.13, "PBE0-D3(BJ)": 15.04, "r²SCAN-D4": 14.94, "B2GP-PLYP-D3(BJ)": 15.01, "CCSD(T)": 14.92}, "agreement": "They agree on its sign, and span 0.21 eV (1% of ωB97M-V's).", "of_which_eV": {"zero-point": -0.04, "spin–orbit": 0.0}, "dissociation_energy_of_MoMe(CO)⁺_into_these_in_ωB97M-V_eV": 8.34}, {"dissociative attachment": "e⁻ + MoMe(CO) → MoMe⁻ + CO", "eV": {"ωB97M-V": 0.34, "PBE0-D3(BJ)": 0.71, "r²SCAN-D4": 0.75, "B2GP-PLYP-D3(BJ)": 0.53, "CCSD(T)": 0.29}, "agreement": "They agree on its sign, and span 0.46 eV (135% of ωB97M-V's).", "of_which_eV": {"zero-point": -0.07, "spin–orbit": 0.0}, "dissociation_energy_of_MoMe(CO)⁻_into_these_in_ωB97M-V_eV": 1.14}, {"ion pair": "e⁻ + MoMe(CO) → MoMe⁻ + CO⁺ + e⁻", "eV": {"ωB97M-V": 14.55, "PBE0-D3(BJ)": 14.69, "r²SCAN-D4": 14.58, "B2GP-PLYP-D3(BJ)": 14.56, "CCSD(T)": 14.29}, "agreement": "They agree on its sign, and span 0.40 eV (3% of ωB97M-V's).", "of_which_eV": {"zero-point": -0.06, "spin–orbit": 0.0}}]}], "notes": ["In ωB97M-V the lowest dissociative ionisation here is e⁻ + MoMe(CO) → MoMe⁺ + CO + 2 e⁻, at 8.08 eV. It's the lowest in the other methods too.", "In ωB97M-V the lowest dissociative attachment here is e⁻ + MoMe(CO) → MoMe⁻ + CO, at 0.34 eV. It's the lowest in the other methods too."]}, "structures": [{"species": "MoMe(CO)", "spin": "sextet", "⟨S²⟩_in_ωB97M-V": 8.76, "spins_relaxed": ["doublet", "quartet", "sextet"], "electronic_energies_of_other_low_spins_over_this_one_eV": {"quartet": {"ωB97M-V": 0.31, "PBE0-D3(BJ)": 0.23, "r²SCAN-D4": 0.15, "B2GP-PLYP-D3(BJ)": 0.29}, "doublet": {"ωB97M-V": 0.63, "PBE0-D3(BJ)": 0.6, "r²SCAN-D4": 0.48, "B2GP-PLYP-D3(BJ)": 0.4, "note": "This is a mixture of spins (⟨S²⟩ is 1.11 in ωB97M-V), so the pure doublet's gap may differ much."}}, "starts_relaxed": {"by the learned potential": 126, "by DFT": 16}, "in_ωB97X-D3(BJ)": {"parts": [{"part": "Mo", "count": 1, "Hirshfeld_charge_e": 0.37, "Hirshfeld_spin": 4.43}, {"part": "Me", "count": 1, "distances_Å": {"Mo–C": 2.181}, "Hirshfeld_charge_e": -0.32, "Hirshfeld_spin": 0.1}, {"part": "CO", "count": 1, "distances_Å": {"Mo–C": 2.153}, "Hirshfeld_charge_e": -0.05, "Hirshfeld_spin": 0.46}], "angles_degrees": {"C–Mo–C": [180]}, "zero_point_energy_eV": 1.11, "harmonic_wavenumbers_cm⁻¹": "44 48 319 320 342 480 481 495 1196 1441 1441 2133 3009 3077 3077", "atoms_Å": "Mo 0.000 0.000 0.000; C -0.320 -1.184 1.803; H 0.437 -1.971 1.924; H -1.297 -1.687 1.803; H -0.283 -0.572 2.715; C 0.326 1.166 -1.781; O 0.501 1.781 -2.719"}}, {"species": "MoMe(CO)⁺", "spin": "quintet", "⟨S²⟩_in_ωB97M-V": 6.03, "spins_relaxed": ["singlet", "triplet", "quintet", "septet"], "starts_relaxed": {"by the learned potential": 72, "by DFT": 17}, "in_ωB97X-D3(BJ)": {"parts": [{"part": "Mo", "count": 1, "Hirshfeld_charge_e": 0.83, "Hirshfeld_spin": 3.67}, {"part": "Me", "count": 1, "distances_Å": {"Mo–C": 2.064}, "Hirshfeld_charge_e": -0.03, "Hirshfeld_spin": 0.08}, {"part": "CO", "count": 1, "distances_Å": {"Mo–C": 2.135}, "Hirshfeld_charge_e": 0.2, "Hirshfeld_spin": 0.25}], "angles_degrees": {"C–Mo–C": [94]}, "zero_point_energy_eV": 1.142, "harmonic_wavenumbers_cm⁻¹": "78 99 296 320 324 519 602 603 1244 1400 1431 2280 2978 3099 3146", "atoms_Å": "Mo 0.000 0.000 0.000; C 0.565 0.102 1.982; H 1.636 -0.052 2.139; H 0.018 -0.745 2.433; H 0.250 1.024 2.480; C 1.160 1.693 -0.589; O 1.787 2.586 -0.839"}}, {"species": "MoMe(CO)⁻", "spin": "quintet", "⟨S²⟩_in_ωB97M-V": 6.16, "spins_relaxed": ["singlet", "triplet", "quintet", "septet"], "electronic_energies_of_other_low_spins_over_this_one_eV": {"triplet": {"ωB97M-V": 0.15, "PBE0-D3(BJ)": 0.1, "r²SCAN-D4": -0.03, "B2GP-PLYP-D3(BJ)": -0.07}, "singlet": {"ωB97M-V": 0.36, "PBE0-D3(BJ)": 0.35, "r²SCAN-D4": 0.14, "B2GP-PLYP-D3(BJ)": -0.27, "note": "This is a mixture of spins (⟨S²⟩ is 0.78 in ωB97M-V), so the pure singlet's gap may differ much."}}, "starts_relaxed": {"by the learned potential": 72, "by DFT": 20}, "in_ωB97X-D3(BJ)": {"parts": [{"part": "Mo", "count": 1, "Hirshfeld_charge_e": 0.03, "Hirshfeld_spin": 3.85}, {"part": "Me", "count": 1, "distances_Å": {"Mo–C": 2.291}, "Hirshfeld_charge_e": -0.48, "Hirshfeld_spin": 0.11}, {"part": "CO", "count": 1, "distances_Å": {"Mo–C": 1.988}, "Hirshfeld_charge_e": -0.54, "Hirshfeld_spin": 0.04}], "angles_degrees": {"C–Mo–C": [175]}, "zero_point_energy_eV": 1.077, "harmonic_wavenumbers_cm⁻¹": "35 46 342 359 406 426 436 499 1122 1434 1449 1830 2960 3015 3016", "atoms_Å": "Mo 0.000 0.000 0.000; C -0.243 -1.231 1.916; H 0.557 -1.977 2.056; H -1.190 -1.796 1.918; H -0.254 -0.613 2.829; C 0.358 1.118 -1.604; O 0.602 1.794 -2.549"}}], "notes_on_the_results": {"doubts": ["The methods disagree on the spin of MoMe(CO)⁻: the triplet is lower in r²SCAN-D4 and B2GP-PLYP-D3(BJ), by up to 0.07 eV. The relaxed MoMe(CO)⁻ is taken as the quintet in every method.", "The methods disagree on the spin of MoMe(CO)⁻: the singlet is lower in B2GP-PLYP-D3(BJ), by up to 0.27 eV. The relaxed MoMe(CO)⁻ is taken as the quintet in every method.", "The methods disagree on the spin of Mo(CO)⁻: the doublet is lower in B2GP-PLYP-D3(BJ), by up to 0.11 eV. The relaxed Mo(CO)⁻ is taken as the quartet in every method.", "In ωB97M-V, Mo(CO)⁻ is a mixture of spins (⟨S²⟩ is 4.20, against 3.75 for a pure quartet), and no energy is corrected for that.", "In the reference determinant of B2GP-PLYP-D3(BJ), MoMe⁻ is a mixture of spins (⟨S²⟩ is 6.60, against 6.00 for a pure quintet), which makes B2GP-PLYP-D3(BJ) less sure.", "In PBE0-D3(BJ) and r²SCAN-D4, MoMe(CO)⁻ at the neutral's structure slid away from the electronic state that it started in."]}, "run_times": ["search over shapes, conformers and spins, with the learned potential OrbMol-v2, 3 runs (3 to 7 atoms): 14 to 67 s each on 4 vCPUs (AMD EPYC, Intel Xeon).", "ωB97X-D3(BJ) relaxations of a neutral species, with its vibrations, and its single points in four functionals and with spin–orbit coupling, and its ions at that structure, its Hartree–Fock orbitals and its dipole in small fields, in PySCF, 5 runs (2 to 7 atoms): 21 to 1,445 s each on 4 vCPUs (AMD EPYC).", "CCSD(T) in a quadruple-zeta basis, in PySCF, 12 runs (3 to 7 atoms): 94 to 774 s each on 8 vCPUs (AMD EPYC, Intel Xeon).", "search over the ions' shapes, conformers and spins, with the learned potential OrbMol-v2, 4 runs (3 to 7 atoms): 23 to 90 s each on 4 vCPUs (AMD EPYC).", "ωB97X-D3(BJ) relaxations of a cation, with its vibrations, and its single points in four functionals and with spin–orbit coupling, in PySCF, 5 runs (2 to 7 atoms): 17 to 1,407 s each on 4 vCPUs (AMD EPYC).", "ωB97X-D3(BJ) relaxations of an anion, with its vibrations, and its single points in four functionals and with spin–orbit coupling, in PySCF, 4 runs (3 to 7 atoms): 29 to 1,877 s each on 4 vCPUs (AMD EPYC).", "CCSD(T) in a quadruple-zeta basis, in PySCF, 5 runs (2 to 4 atoms): 7 to 14 s each on 4 vCPUs (AMD EPYC).", "ωB97X-D3(BJ) relaxations of an anion, in PySCF (2 atoms): 14 s on 4 vCPUs (AMD EPYC)."]}